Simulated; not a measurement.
{"formula": "In3PTe3", "space_group": "Pmn2_1", "property": "band gap", "method": {"name": "HSE06, without phonons or spin–orbit coupling, but for the values that name the coupling", "program": "dft"}, "notes": ["The change that spin–orbit coupling makes to the gap is from HSE06 made self-consistent with it.", "In our tests on 16 gaps under 4 eV, HSE06 with the coupling was 0.2 eV narrower than measured on average, and it can be 1 eV narrower in an ionic crystal.", "The remaining notes are on the crystal's structure and ground state.", "The ground state's two gaps alone don't show whether spin–orbit coupling has inverted the bands."], "values": {"band_gap_eV": 0.58, "gap_type": "direct", "valence_top_at": "Γ", "conduction_bottom_at": "Γ", "least_direct_gap_eV": 0.58, "band_gap_with_spin_orbit_eV": 0.52, "least_direct_gap_with_spin_orbit_eV": 0.52}, "structure": {"cell": {"a": 4.305, "b": 17.345, "c": 6.123}, "sites": [["In", "2a", 0, 0.0549, 0], ["In", "2a", 0, 0.57, 0.0327], ["In", "2a", 0, 0.8169, 0.0387], ["P", "2a", 0, 0.9414, 0.2652], ["Te", "2a", 0, 0.1941, 0.2392], ["Te", "2a", 0, 0.4234, 0.2325], ["Te", "2a", 0, 0.6925, 0.3129]], "relaxed_in": "r²SCAN+rVV10", "starting_structure": "a calculated one, made by putting other elements into a structure from the Materials Project or the Crystallography Open Database and relaxing it with the learned potential PET-OMat"}, "ground_state": {"method": "r²SCAN+rVV10", "program": "dft", "energy_above_hull_meV_per_atom": 16, "band_gap_eV": 0.23, "band_gap_with_spin_orbit_eV": 0.21, "magnetic_order": "none"}, "notes_on_the_results": {"on_the_method": {"known_error": "In our tests on 27 semiconductors to which it gave under 1 eV, HSE06 missed the measured gap by 0.2 eV on average."}}, "run_times": {"this_property": ["HSE06 single point with band energies, 4 runs (14 atoms): from 35 s (24 k-points, bands at 4 k-points) to 71 s (50 k-points, bands at 5 k-points) on 32 vCPUs (AMD EPYC), summing to 3.6 min.", "HSE06 single point with band energies, 2 runs (14 atoms, 12 k-points): 60 s (bands at 7 k-points) and 61 s (bands at 6 k-points) on 16 vCPUs (AMD EPYC).", "HSE06+SOC single point with band energies, 2 runs (14 atoms, 24 k-points): 5.4 min (bands at 1 k-point) and 11 min (bands at 4 k-points) on 16 vCPUs (AMD EPYC).", "Together these used 6.8 vCPU-hours."]}}